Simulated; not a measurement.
{"formula": "GdTa7O19", "space_group": "P-6c2", "property": "pair of antisites", "of": {"defect": "Gd and Ta on each other's sites", "charge": 0}, "method": {"name": "r²SCAN supercell, relaxed in a fixed cell", "program": "dft", "known_error": "It wasn't checked against measurement; in our tests larger cells changed it by up to 0.52 eV, and may change it by more where the two atoms aren't neighbours or leave their sites."}, "notes": ["Two nearby atoms of unlike elements, from among Gd and Ta, were exchanged in a ferromagnetic supercell of 162 atoms that repeats every 10.8 Å, and all atoms were relaxed in the fixed cell.", "Only the neutral defect was calculated, though in a crystal with a gap a charged one may cost less.", "An element's sites are numbered in the order in which the structure lists them.", "The values leave out spin–orbit coupling.", "The remaining notes are on the crystal's structure and ground state.", "In a wide-gap oxide of Ti, V, Nb, Ta, Mo or W, the gap in r²SCAN is typically 0 to 15% below the measured edge of absorption, by our tests.", "With spin–orbit coupling a gap in r²SCAN is usually too narrow, so it needn't be nearer the real one than the gap without.", "r²SCAN can choose the wrong magnetic order, or give one to a crystal that really has none."], "caution": "The crystal's structure or ground state is in some doubt; see the notes after the results.", "values": {"energy_to_exchange_two_nearby_atoms_eV": 2.44}, "structure": {"cell": {"a": 6.219, "c": 19.933}, "sites": [["Gd", "2a", 0, 0, 0], ["Ta", "2c", "1/3", "2/3", 0], ["Ta", "12l", 0.0268, 0.3338, 0.1559], ["O", "4g", 0, 0, 0.1315], ["O", "4h", "1/3", "2/3", 0.1669], ["O", "6k", 0.044, 0.2899, 0.25], ["O", "12l", 0.0969, 0.3809, 0.0563], ["O", "12l", 0.4205, 0.0871, 0.6534]], "relaxed_in": "r²SCAN", "starting_structure": "a calculated one from the Materials Project"}, "ground_state": {"method": "r²SCAN", "program": "dft", "energy_above_hull_meV_per_atom": 0, "magnetic_order": "ferromagnetic", "kind_of_order_is_decided_in_this_method": false}, "notes_on_the_results": {"notes": ["The cheapest pair is Gd–Ta1 (3.59 Å), whose exchange takes 2.44 eV.", "The mean distance to the atoms that were nearest to each site goes from 2.46 to 2.30 Å with Ta on Gd's site (8 O, which end at 1.91 to 3.06 Å) and from 1.99 to 2.35 Å with Gd on Ta1's site (6 O, which end at 2.29 to 2.46 Å). Those atoms are each site's nearest before the swap, and needn't be so afterwards. The distances that shorten by 0.4 Å or more, to under 3.6 Å, are 2 O–Ta from 2.41 to 1.91 Å, 2 Gd–O from 3.33 to 2.66 Å, 4 O–O from 3.69 to 2.90 Å and 4 O–O from 3.71 to 3.08 Å. In all, 4 O move by 0.7 Å.", "The exchanged atoms' moments: Gd +6.9 μB, against +6.9 on its own site. Each is counted in a sphere whose size follows the atom's shortest bond, so part of a change can come from that. The crystal's gap in r²SCAN is 3.74 eV, and the swap leaves no level deep in it, and no free electrons or holes.", "A learned potential (PET-OMat) gave DFT its first guess, and found no other low minimum by pushing the atoms around this pair, leaving aside any in which it goes back. A further pair was relaxed only with that potential, which puts Gd–Ta2 (3.69 Å) higher, though it can misrank them.", "The remaining notes are on the crystal's structure and ground state.", "The magnetic order is undecided, since the lowest states are too close to rank with confidence.", "The ground state's band edges weren't searched for again with spin–orbit coupling, so its gap with that may be too wide."]}, "run_times": {"this_property": ["Choice of a supercell: 2 s on 16 vCPUs (AMD EPYC).", "The learned potential PET-OMat, relaxations of a supercell with an antisite pair (162 atoms, 2 defect positions): 3.0 min on 16 vCPUs (AMD EPYC).", "r²SCAN relaxation in a fixed cell, 2 runs (162 atoms, 4 k-points, spin-polarised): 3.4 min (8 steps) and 5.3 min (6 steps) on 16 vCPUs.", "r²SCAN single point, 5 runs (spin-polarised): from 39 s (54 atoms, 54 k-points) to 4.8 min (162 atoms, 18 k-points) on 16 vCPUs (AMD EPYC), summing to 9.2 min.", "r²SCAN single point (54 atoms, 12 k-points, spin-polarised): 50 s on 4 vCPUs (AMD EPYC).", "Together these used 5.6 vCPU-hours.", "Its runs, timed or not, include those on the perfect crystal."]}}